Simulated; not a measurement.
{"formula": "La2MnScS6", "space_group": "P2_1/c", "property": "refractive index and optical absorption", "method": {"name": "r²SCAN by independent particles, moved to HSE06's gap, without excitons, local fields, phonons or spin–orbit coupling", "program": "dft", "known_error": "We have no test on magnets, and in our tests on 54 other crystals with direct gaps over 1.2 eV, it missed the refractive index measured below the gap by 3% on average."}, "notes": ["In a magnet one shift for all transitions is crude, and those within an ion's own shell, which colour many such crystals, are missing. r²SCAN misplaces the f levels of La, so the transitions from or to them are unreliable.", "HSE06 can hold up moments and open a false gap in a compound that is really a metal, as many with one d electron or a mixed valence are.", "The onsets share the error of HSE06's gap. In our tests on 44 magnetic insulators of 3d metals, HSE06 missed the measured gap, mostly an edge of absorption, by 0.7 eV on average, and was usually too wide.", "The remaining notes are on the crystal's structure and ground state.", "r²SCAN can choose the wrong magnetic order, or give one to a crystal that really has none."], "caution": "Some of these results are doubtful; see the notes after them.", "structure": {"cell": {"a": 6.485, "b": 7.255, "c": 11.347, "beta": 124.62}, "sites": [["La", "4e", 0.2132, 0.1002, 0.7482], ["Mn", "2a", 0, 0, 0], ["Sc", "2d", 0.5, 0, 0.5], ["S", "4e", 0.1282, 0.1833, 0.4455], ["S", "4e", 0.2601, 0.68, 0.4502], ["S", "4e", 0.3486, 0.0219, 0.2393]], "relaxed_in": "r²SCAN", "starting_structure": "a calculated one from the Alexandria database"}, "values": {"refractive_index_at_long_wavelengths": 2.99, "electronic_permittivity": 8.95, "refractive_index_at_589_nm": 2.94, "refractive_index_at_589_nm_by_polarisation": {"along a": 2.84, "perpendicular to the ab plane": 2.95, "along b": 3.04}, "birefringence_at_long_wavelengths": 0.233, "birefringence_at_589_nm": 0.208, "abbe_number": null, "onset_of_direct_absorption_at_1_per_μm_eV": 0.86, "onset_above_band_gap_eV": 0.04, "onset_of_direct_absorption_at_10_per_μm_eV": 1.77, "direct_absorption_at_589_nm_per_μm": 8.2, "efficiency_of_an_ideal_solar_cell_0.5_μm_thick_by_direct_absorption_percent": 25.4}, "ground_state": {"method": "r²SCAN", "program": "dft", "energy_above_hull_meV_per_atom": 28, "magnetic_order": "antiferromagnetic"}, "notes_on_the_results": {"notes": ["Every transition is moved up by 0.38 eV, which makes the least direct gap 0.81 eV, as in HSE06. That is also its band gap.", "The transition across r²SCAN's least direct gap is weak: its Kane energy 2|p|²/m is 0.22 eV, as a mean over polarisations. The first transition at that point whose mean Kane energy is 1 eV or more lies 1.84 eV higher.", "Some polarisation reaches 1 per μm at 0.82 eV, and at 0.96 eV all of them do, a spread of 0.14 eV. The first polarisation lies at 57° from a and the last at 30° from c, 86° apart.", "Up to 8 eV, the mean ε₂, smoothed, has peaks of 3.0 at 1.8 eV, 8.4 at 4.4 eV and 8.0 at 6.1 eV.", "Light of 589 nm lies above the direct gap, so the index there is the real part of a complex one, which we haven't tested and which can change fast with the wavelength. The mean index rises by 0.1472 from 656 to 486 nm, for an Abbe number of 13.2, which doesn't count, since the crystal absorbs at or near those wavelengths.", "Sunlight (AM1.5G) offers 53.7 mA/cm² above the band gap of 0.81 eV, of which a film 500 nm thick on a mirror, with no reflection at its front, absorbs 52.3. With only the radiative loss of a perfect absorber with that gap, a film's efficiency would be 25.4%.", "The remaining notes are on the crystal's structure and ground state.", "Calculated moments can open a gap as narrow as this crystal's in one that is really a metal, as r²SCAN's do in TaSe₂, though a real gap may also be wider."]}, "run_times": {"this_property": ["HSE06 single point with band energies, 2 runs (40 atoms, 8 k-points, spin-polarised): 2.0 min (bands at 6 k-points) and 2.3 min (bands at 7 k-points) on 32 vCPUs (AMD EPYC).", "PBEsol+U single point, 2 runs (40 atoms, 4 k-points, spin-polarised): 20 to 23 s each on 4 vCPUs (AMD EPYC).", "PBEsol+U search for the lowest filling of the orbitals (40 atoms, 4 k-points, spin-polarised, light settings): 67 s on 4 vCPUs (AMD EPYC).", "HSE06 single point with band energies (40 atoms, 8 k-points, bands at 6 k-points, spin-polarised): 31 min on 32 vCPUs (AMD EPYC).", "r²SCAN single point with independent-particle optics (40 atoms, 112 k-points, 300 empty bands, spin-polarised): 1.7 h on 32 vCPUs (AMD EPYC).", "r²SCAN single point with independent-particle optics (40 atoms, 112 k-points, 1 k-point for the optics, 185 empty bands, spin-polarised): 9.8 min on 16 vCPUs (AMD EPYC).", "Together these used 76 vCPU-hours."]}}